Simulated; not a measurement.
{"formula": "CsUO3F", "space_group": "P2_1/m", "property": "band gap", "method": {"name": "HSE06, without phonons or spin–orbit coupling, but for the values that name the coupling", "program": "dft", "known_error": ""}, "notes": ["HSE06's band edges were sought on its k-mesh, at points where the ground state's bands lie at or near their edges, and where its own levels pointed to a narrower gap. So a place that symmetry doesn't fix is usually taken from those bands, and is only rough.", "The change that spin–orbit coupling makes to the gap is from HSE06 made self-consistent with it.", "Coordinates of k are in the reciprocal axes of the conventional cell."], "values": {"band_gap_eV": 4.0, "gap_type": "indirect", "valence_top_at": "Γ", "conduction_bottom_at": "near k = (0, 0.25, 0)", "least_direct_gap_eV": 4.07, "least_direct_gap_at": "near k = (0, 0.13, 0.25)", "band_gap_with_spin_orbit_eV": 3.52, "least_direct_gap_with_spin_orbit_eV": 3.6}, "structure": {"cell": {"a": 7.639, "b": 3.921, "c": 8.208, "beta": 111.18}, "sites": [["Cs", "2e", 0.194, 0.25, 0.2834], ["U", "2e", 0.338, 0.25, 0.8064], ["O", "2e", 0.1456, 0.25, 0.8909], ["O", "2e", 0.4911, 0.25, 0.6788], ["O", "2e", 0.5309, 0.25, 0.0945], ["F", "2e", 0.829, 0.25, 0.3706]], "relaxed_in": "r²SCAN", "starting_structure": "a calculated one, made by putting other elements into a structure from the Materials Project or the Crystallography Open Database and relaxing it with the learned potential PET-OMat"}, "ground_state": {"method": "r²SCAN", "program": "dft", "energy_above_hull_meV_per_atom": 26, "band_gap_eV": 2.34, "band_gap_with_spin_orbit_eV": 1.91, "magnetic_order": "none"}, "notes_on_the_results": {"notes": ["A uranyl group also absorbs light from about 2.5 eV (Skrodzki et al., 2018, Sci. Rep. 8, 11629), by an excitation within the group, which a band gap leaves out."]}, "run_times": {"this_property": ["HSE06 single point with band energies, 2 runs (12 atoms): 26 s (30 k-points, bands at 2 k-points) and 1.7 min (48 k-points, bands at 6 k-points) on 16 vCPUs.", "HSE06+SOC single point with band energies (12 atoms, 30 k-points, bands at 2 k-points): 3.5 min on 16 vCPUs (AMD EPYC).", "Together these used 89 vCPU-minutes."]}}